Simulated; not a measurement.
{"formula": "Ba5Bi2OSe", "space_group": "P4/mmm", "property": "Seebeck coefficient against doping and temperature", "of": {"carriers": "electrons"}, "method": {"name": "Boltzmann equation at a constant relaxation time, on r²SCAN's bands with spin–orbit coupling and without rVV10", "program": "The DFT code and BoltzTraP2 26.3.1", "known_error": "In our tests on 18 doped crystals with gaps under 1 eV in r²SCAN, it missed 76 measured coefficients by 24 μV/K in the median, and nine in ten by under 100. Our checks add no k-points between the lines that a note describes, so a value can occasionally be off by several times what they show, above all where many bands cross near an edge, as in a supercell."}, "notes": ["The undoped values hang on the gap, and the coefficient above all on the assumption that electrons and holes have the same relaxation time. At 300 K they hold only for a perfect crystal, since a real one's defects can outnumber so few carriers.", "Each mass is that of one parabolic band with as many electrons and the same conductivity or Seebeck coefficient. Those are of the electrons alone, and count the undoped crystal's own among them.", "The values without an axis are for grains of all orientations side by side.", "While one sign of carrier conducts, the coefficient depends on how the relaxation time changes with energy, and not on its length. The second set of values has scattering in proportion to the density of states, which in doped crystals missed measurements by more, nearly always falling short, and sometimes had the wrong sign.", "Doping only moves the Fermi level in the static crystal's bands, which is crude at 10²¹ per cm³. Phonon drag and polarons are left out, and whether the crystal can be so doped or so heated isn't calculated.", "The remaining notes are on the crystal's structure and ground state.", "The ground state's two gaps alone don't show whether spin–orbit coupling has inverted the bands.", "Without spin–orbit coupling, the gap in r²SCAN+rVV10 of a compound of Pb, Bi or Po can be far wider than the real one, as it is in PbTe and Bi₂Te₃.", "With spin–orbit coupling a gap in r²SCAN+rVV10 is usually too narrow, unless the bands are inverted, so it needn't be nearer the real one than the gap without."], "caution": "Some of these results are doubtful; see the notes after them.", "values": {"net_doping_per_cm3": [1e+18, 1e+19, 1e+20, 1e+21], "seebeck_coefficient_microvolt_per_K": {"300 K": [-326, -151, -49, -44], "600 K": [-130, -242, -118, -81], "900 K": [25, -187, -187, -112]}, "seebeck_coefficient_with_scattering_by_density_of_states_microvolt_per_K": {"300 K": [-262, -92, -8, -3], "600 K": [-67, -160, -28, 14], "900 K": [82, -70, -62, 16]}, "seebeck_coefficient_by_axis_microvolt_per_K": {"a": {"300 K": [-325, -150, -53, -41], "600 K": [-118, -242, -117, -79], "900 K": [36, -178, -184, -111]}, "c": {"300 K": [-337, -158, 0, -57], "600 K": [-334, -242, -128, -93], "900 K": [-219, -308, -231, -120]}}, "conductivity_over_relaxation_time_1e18_per_ohm_m_s": {"300 K": [0.11, 1.0, 6.4, 37], "600 K": [0.18, 0.83, 5.9, 34], "900 K": [0.71, 0.89, 5.1, 31]}, "conductivity_over_relaxation_time_by_axis_1e18_per_ohm_m_s": {"a": {"300 K": [0.16, 1.4, 9.0, 47], "600 K": [0.25, 1.1, 8.2, 44], "900 K": [1.0, 1.2, 7.0, 41]}, "c": {"300 K": [0.026, 0.25, 1.2, 18], "600 K": [0.031, 0.19, 1.2, 15], "900 K": [0.097, 0.18, 1.3, 12]}}, "undoped_seebeck_coefficient_microvolt_per_K": {"300 K": 121, "600 K": 80, "900 K": 56}, "undoped_seebeck_coefficient_with_scattering_by_density_of_states_microvolt_per_K": {"300 K": 133, "600 K": 101, "900 K": 101}, "undoped_seebeck_coefficient_by_axis_microvolt_per_K": {"a": {"300 K": 140, "600 K": 94, "900 K": 67}, "c": {"300 K": -286, "600 K": -256, "900 K": -190}}, "undoped_conductivity_over_relaxation_time_1e18_per_ohm_m_s": {"300 K": 0.004, "600 K": 0.17, "900 K": 0.73}, "undoped_conductivity_over_relaxation_time_by_axis_1e18_per_ohm_m_s": {"a": {"300 K": 0.0057, "600 K": 0.24, "900 K": 1.0}, "c": {"300 K": 0.00054, "600 K": 0.02, "900 K": 0.092}}, "undoped_carriers_of_each_sign_per_cm3": {"300 K": 1.4e+16, "600 K": 7.7e+17, "900 K": 4.3e+18}, "fermi_level_above_the_conduction_band_bottom_eV": {"300 K": [-0.03, 0.04, 0.2, 0.45], "600 K": [-0.11, 0.0, 0.17, 0.44], "900 K": [-0.15, -0.08, 0.12, 0.4]}, "conductivity_mass_in_electron_masses": {"300 K": [0.25, 0.28, 0.44, 0.76], "600 K": [0.33, 0.35, 0.48, 0.82], "900 K": [0.44, 0.45, 0.55, 0.9]}, "seebeck_mass_in_electron_masses": {"300 K": [0.27, 0.29, 0.36, 1.5], "600 K": [0.33, 0.34, 0.47, 1.4], "900 K": [0.46, 0.47, 0.63, 1.4]}, "highest_power_factor_over_relaxation_time_1e10_W_per_m_K2_s": {"300 K": 8.2, "600 K": 23, "900 K": 40}, "doping_at_that_power_factor_per_cm3": {"300 K": 6e+20, "600 K": 9e+20, "900 K": 1e+21}, "seebeck_coefficient_at_that_power_factor_microvolt_per_K": {"300 K": -56, "600 K": -87, "900 K": -112}, "with_a_coefficient_of_at_least_100_microvolt_per_K": {"highest_power_factor_over_relaxation_time_1e10_W_per_m_K2_s": {"300 K": 2.3, "600 K": 21}, "doping_at_that_power_factor_per_cm3": {"300 K": 1e+19, "600 K": 5e+20}, "seebeck_coefficient_at_that_power_factor_microvolt_per_K": {"300 K": -134, "600 K": -100}}, "gap_of_these_bands_eV": 0.28}, "structure": {"cell": {"a": 5.183, "c": 12.556}, "sites": [["Ba", "1a", 0, 0, 0], ["Ba", "2e", 0, 0.5, 0.5], ["Ba", "2h", 0.5, 0.5, 0.2504], ["Bi", "2g", 0, 0, 0.2909], ["O", "1d", 0.5, 0.5, 0.5], ["Se", "1c", 0.5, 0.5, 0]], "relaxed_in": "r²SCAN+rVV10", "starting_structure": "a calculated one from the Alexandria database"}, "ground_state": {"method": "r²SCAN+rVV10", "program": "dft", "energy_above_hull_meV_per_atom": 53, "magnetic_order": "none"}, "notes_on_the_results": {"notes": ["The undoped crystal's own electrons and holes change the coefficient by 10 μV/K or more up to 10¹⁸ per cm³ at 600 K and up to 10¹⁹ at 900 K, and the second set's often at heavier doping and lower temperature too. Those values, of which some even have their sign reversed, hang on the gap, and on giving electrons and holes the same relaxation time. r²SCAN usually makes a gap too narrow. HSE06 gives these bands a gap of 0.44 eV.", "The bands have a gap of 0.28 eV, against a gap of 0.80 eV without spin–orbit coupling.", "The sums count the calculated bands' states within 1.2 eV of the band edges, with BoltzTraP2's limit on the Fermi function's argument (fd._FD_XMAX) set to 60. For the second set, our script finds the mean squared velocity at each energy in bins of 0.005 meV, on up to eight randomly shifted k-meshes.", "BoltzTraP2 interpolated the bands from 191 k-points that symmetry leaves distinct, and misses further points near the edges by about 2 meV. The crystal's lattice planes lie up to 12.6 Å apart, so each k-point near a band edge was put on a line of 16 across the zone, at right angles to those planes. As a check, the sums were repeated with lines of half as many, and with a Fourier series that is smoother from one line to the next, and on a coarser mesh of the interpolated bands, each time with other random shifts. That changes the given tables of Seebeck coefficients and conductivities by 2% or less, with a coefficient's size taken as at least 86 μV/K and at most 500.", "The highest power factor is sought among the dopings of 10¹⁷ to 10²¹ per cm³ that give the coefficient the carriers' own sign, and leave the Fermi level within 0.5 eV of the gap. At 900 K it is still rising at one of those limits. At 300 and 600 K its coefficient is under 100 μV/K in size, so the carriers' own conduction of heat would leave a poor thermoelectric."]}, "run_times": {"this_property": ["r²SCAN single point, 2 runs (9 atoms): 12 s (32 k-points) and 20 s (100 k-points) on 4 vCPUs (Intel Xeon).", "r²SCAN single point with band energies, 2 runs (9 atoms, 72 k-points): 21 s (bands at 3 k-points) and 39 s (bands at 63 k-points) on 4 vCPUs (Intel Xeon).", "r²SCAN+SOC single point with band energies, 4 runs (9 atoms, 64 k-points): from 5 s (bands at 9 k-points) to 31 s (bands at 39 k-points) on 16 vCPUs, summing to 63 s.", "r²SCAN+SOC single point with band energies (9 atoms, 64 k-points, bands at 145 k-points): 2.8 min on 16 vCPUs (Intel Xeon).", "BoltzTraP2, band interpolation and Boltzmann transport, 4 runs (9 atoms, 11 bands): from 12 s to 20 s (both of those: 191 irreducible k-points) on 4 vCPUs (AMD EPYC), summing to 58 s.", "Together these used 71 vCPU-minutes."]}}